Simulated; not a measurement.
{"formula": "C12H9ClN4OS", "space_group": "P-1", "property": "refractive index and optical absorption", "method": {"name": "r²SCAN+rVV10 by independent particles, moved to HSE06's gap, without excitons, local fields, phonons or spin–orbit coupling", "program": "dft", "known_error": "In our tests on three crystals of molecules or rare-gas atoms the refractive index was 6 to 9% too high, partly because their relaxed cells are denser than the measured ones."}, "notes": ["Local fields, which are strong in a molecule or a molecular ion, would lower the index most along its bonds, and can halve the birefringence, though they hardly changed a carbonate's.", "The onsets rest on HSE06's gap, which is too narrow in such crystals, and leave out excitons, which lower a real edge and so take back much of that error, or reverse it. In our two tests, that gap lay 0.3 and 0.4 eV above the measured edge of absorption.", "Coordinates of k are in the reciprocal axes of the conventional cell.", "The remaining notes are on the crystal's structure and ground state.", "In a crystal of molecules, the gap in r²SCAN+rVV10 was typically 35 to 45% narrower than by G₀W₀ in our tests."], "caution": "Some of these results are doubtful; see the notes after them.", "structure": {"cell": {"a": 7.088, "b": 7.909, "c": 11.04, "alpha": 80.18, "beta": 74.76, "gamma": 85.35}, "sites": [["C", "2i", 0.0221, 0.2556, 0.096], ["C", "2i", 0.0468, 0.6308, 0.8163], ["C", "2i", 0.069, 0.4029, 0.2722], ["C", "2i", 0.0877, 0.7757, 0.9844], ["C", "2i", 0.1256, 0.6479, 0.3705], ["C", "2i", 0.125, 0.112, 0.6342], ["C", "2i", 0.2338, 0.5544, 0.8095], ["C", "2i", 0.2723, 0.6975, 0.9758], ["C", "2i", 0.3467, 0.5883, 0.8871], ["C", "2i", 0.3512, 0.8938, 0.6049], ["C", "2i", 0.3664, 0.0908, 0.7385], ["C", "2i", 0.4482, 0.9485, 0.6846], ["H", "2i", 0.0586, 0.3504, 0.7406], ["H", "2i", 0.0274, 0.8598, 0.0539], ["H", "2i", 0.0934, 0.8606, 0.4571], ["H", "2i", 0.2958, 0.4729, 0.738], ["H", "2i", 0.3579, 0.7249, 0.0379], ["H", "2i", 0.4039, 0.7816, 0.5593], ["H", "2i", 0.4292, 0.1436, 0.8031], ["H", "2i", 0.4198, 0.1178, 0.2981], ["H", "2i", 0.4941, 0.533, 0.8754], ["O", "2i", 0.1667, 0.2919, 0.3203], ["N", "2i", 0.0405, 0.8046, 0.3955], ["N", "2i", 0.0489, 0.5727, 0.292], ["N", "2i", 0.191, 0.974, 0.5778], ["N", "2i", 0.2038, 0.1715, 0.7152], ["S", "2i", 0.3123, 0.567, 0.43], ["Cl", "2i", 0.2521, 0.1528, 0.0789]], "relaxed_in": "r²SCAN+rVV10", "starting_structure": "a measured one from the Crystallography Open Database"}, "values": {"refractive_index_at_long_wavelengths": 1.88, "electronic_permittivity": 3.53, "refractive_index_at_589_nm": 1.95, "refractive_index_at_589_nm_by_polarisation": {"at 57° from c": 1.58, "at 39° from b": 2.0, "at 29° from a": 2.22}, "birefringence_at_long_wavelengths": 0.547, "birefringence_at_589_nm": 0.637, "abbe_number": 15, "onset_of_direct_absorption_at_1_per_μm_eV": 3.13, "onset_above_band_gap_eV": 0.03, "onset_of_direct_absorption_at_10_per_μm_eV": 3.7, "direct_absorption_at_589_nm_per_μm": 0, "efficiency_of_an_ideal_solar_cell_0.5_μm_thick_by_direct_absorption_percent": 2.0}, "ground_state": {"method": "r²SCAN+rVV10", "program": "dft", "energy_above_hull_meV_per_atom": 260, "magnetic_order": "none"}, "notes_on_the_results": {"notes": ["Every transition is moved up by 0.90 eV, which makes the least direct gap 3.13 eV, as in HSE06. The band gap in HSE06 is 3.10 eV, and without phonons nothing is absorbed between the two.", "The transition across r²SCAN+rVV10's least direct gap, at the zone-boundary point k = (0, 0, 0.5), is weak: its Kane energy 2|p|²/m is 0.02 eV, as a mean over polarisations. The first transition at that point whose mean Kane energy is 1 eV or more lies 1.43 eV higher.", "Some polarisation reaches 1 per μm at 3.13 eV, but from 3.49 to 3.65 eV none does, and only at 3.86 eV do they all. The first polarisation lies at 31° from a and the last at 49° from c, 48° apart. In between, the strongest absorption falls back to 0.24 per μm, at 3.54 eV.", "Up to 10 eV, the mean ε₂, smoothed by 0.1 eV, has 5 peaks, of which the lowest in energy and the most prominent are 2.2 at 3.9 eV, 3.0 at 5.0 eV, 3.4 at 6.0 eV and 2.1 at 7.1 eV.", "Sunlight (AM1.5G) offers 1.3 mA/cm² above the band gap of 3.10 eV, of which a film 500 nm thick on a mirror, with no reflection at its front, absorbs 0.8. With only the radiative loss of a perfect absorber with that gap, a film's efficiency would be 2.0%.", "A weaker band lies below the main absorption, and the onset at 1 per μm may be either's."]}, "run_times": {"this_property": ["HSE06 single point with band energies (56 atoms, 18 k-points, bands at 10 k-points): 49 s on 32 vCPUs (Intel Xeon).", "r²SCAN+rVV10 single point with independent-particle optics (56 atoms, 32 k-points, 8-point k-mesh for the optics, 236 bands, k·p interpolation between the k-points): 44 s on 16 vCPUs (AMD EPYC).", "r²SCAN+rVV10 single point with independent-particle optics (56 atoms, 32 k-points, 1 k-point for the optics, 74 empty bands): 33 s on 16 vCPUs (AMD EPYC).", "Together these used 47 vCPU-minutes."]}}